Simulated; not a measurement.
{"formula": "Bi2O3", "space_group": "P-42_1c", "property": "band gap's change with temperature", "method": {"name": "the non-adiabatic theory of Allen, Heine and Cardona, with r²SCAN's electrons and harmonic phonons from displaced atoms in a supercell", "program": "VASP 6.6.1, with our DFT code for the Born charges, the electronic permittivity and the expansion's effect on the gap; UPET 0.3.1 for the learned potentials; phonopy 4.13.0 to test the phonons; and our own scripts for the force constants, the longest polar waves, Fröhlich's estimate and the expansion", "known_error": "In our tests on tetrahedral group IV, III–V and II–VI semiconductors, 12 slopes near 300 K were typically 12% off measurement, mostly too gentle, and 15 zero-point shifts 40% off (most against the values in Miglio et al., arXiv:2011.12765), mostly too large in size, but other crystals may err far more: in LiH the method missed nearly all of the gap's measured fall from 0 to 300 K."}, "notes": ["The thermal expansion is by the quasi-harmonic approximation to first order, in the learned potential PET-OMAD, on a structure that the potential relaxed and DFT didn't. Its strains are put on the cell that is given, and DFT gives their effect on the gap.", "Such potentials' expansions are typically 10 to 20% off measurement, and sometimes far more, and they often err on which axis expands more.", "The phonons were calculated in one supercell, of 40 atoms and with one wave vector for its electrons, and interpolated to a mesh of 10×10×14, with a correction for longer polar waves.", "A broadening of the levels by 20 meV leaves the polar phonons' part of the slope unsure by about 20%, and usually too steep.", "The interpolation has the atoms' dipoles but not their quadrupoles, which overstates the piezoelectric coupling to sound, and can steepen the gap's fall by a few hundredths of a meV/K.", "With Bi, spin–orbit coupling can change an edge and its shift.", "Each shift, and each change of the cell, is from the static crystal, whose atoms are at rest. A band edge's shift is positive upward in energy. The edges' wave vectors are the ground state's, and a real or warm crystal may order its valleys otherwise. Excitons, spin–orbit coupling and the phonons' anharmonicity are left out.", "Fröhlich's binding, αħω, is what the field of the polar phonons alone would give a carrier at its band edge, and is only for comparison. Its mass is the square of the mean of √m over directions and over the edge's bands, a polar phonon's energy from the edge.", "The remaining notes are on the crystal's structure and ground state.", "A real form can lie above another if it is made at high pressure or temperature. DFT can also misrank two forms, as r²SCAN puts rutile above anatase, and hcp Co above bcc.", "With spin–orbit coupling a gap in r²SCAN is usually too narrow, so it needn't be nearer the real one than the gap without."], "caution": "Some of these results are doubtful; see the notes after them.", "values": {"slope_at_300_K_meV_per_K": null, "zero_point_shift_meV": null, "shift_at_300_K_meV": null}, "structure": {"cell": {"a": 7.853, "c": 5.633}, "sites": [["Bi", "8e", 0.0272, 0.2586, 0.2427], ["O", "4d", 0, 0.5, 0.4013], ["O", "8e", 0.1789, 0.2114, 0.5474]], "relaxed_in": "r²SCAN", "starting_structure": "a measured one from the Crystallography Open Database"}, "ground_state": {"method": "r²SCAN", "program": "our DFT code", "energy_above_hull_meV_per_atom": 8, "band_gap_eV": 2.1, "band_gap_with_spin_orbit_eV": 1.93, "magnetic_order": "none"}, "notes_on_the_results": {"notes": ["No value is given.", "In r²SCAN a phonon branch is imaginary or nearly so between the wave vectors that were calculated.", "Either the crystal is close to a distortion or the interpolation fails, and harmonic averages can't be trusted.", "The run's numbers follow all the same, and may be far off.", "Relaxed again for the vibrations, in the same cell, the atoms move by up to 0.01 Å.", "At a fixed lattice, zero-point motion moves the valence edge (at Γ) by +231 meV and the conduction edge (at Γ) by −77, and so the gap by −308.", "At 300 K these are +359, −62 and −421 meV.", "For comparison, the long-range field of polar phonons alone would bind a hole by 250 meV (α = 5.3, with ⟨√m⟩² = 4.5 electron masses), and an electron by 69 meV (α = 1.5, with ⟨√m⟩² = 0.35 electron masses).", "That is Fröhlich's αħω, with ε∞ = 5.7, ε₀ = 29.8 and a mean polar phonon of 47 meV.", "The phonons' mean energy is 31 meV.", "The atoms' root mean square displacements along one axis at 0 and 300 K are, in pm: O 6.6 and 13.8; Bi 3.3 and 10.7.", "The expansion changes the volume by +0.37% at 0 K and +0.94% at 300 K, by which temperature it has changed a by +0.14% and c by +0.67%.", "That would move the gap by +15 meV at 0 K and +42 meV at 300 K, with a slope of +0.124 meV/K.", "A check by a second learned potential gave no usable result.", "At a fixed lattice, the gap changes by −0.627 meV/K near 300 K.", "With that expansion, which is itself unsure, the gap's shifts at 0 and 300 K would be −294 and −379 meV, with a slope of −0.503 meV/K.", "None of these shifts is settled.", "Halving that mesh moves the shifts at 0 and 300 K by 21 and 11 meV, and the slope by 0.05 meV/K.", "Some phonons come out imaginary or next to zero from the interpolation, and the imaginary ones are left out.", "In VASP's runs for the vibrations, the gap between the wave vectors of the ground state's edges is 2.03 eV before any shift.", "The remaining notes are on the crystal's structure and ground state.", "The crystal lies 8 meV per atom above another structure of this formula, a measured one (COD 1526458) in space group P2_1/c.", "Without spin–orbit coupling, a wide gap in r²SCAN of an oxide of Bi is typically within about 10% of the measured edge of absorption."]}, "run_times": {"this_property": ["Our DFT code, r²SCAN single point, 5 runs (20 atoms): from 11 s (48 k-points) to 25 s (175 k-points) on 4 vCPUs (Intel Xeon), summing to 1.8 min.", "Our DFT code, r²SCAN DFPT permittivity and Born charges with their ground state (20 atoms, 48 k-points, 288-point k-mesh for the field's response in a reduced basis): 3.9 min on 16 vCPUs (Intel Xeon).", "The learned potential PET-OMAD, relaxation, and quasi-harmonic phonons in supercells (20-atom unit cell): 3.1 min on 4 vCPUs (AMD EPYC).", "Our DFT code, r²SCAN single point with band energies, 4 runs (20 atoms, 24 k-points): from 30 s (bands at 21 k-points) to 41 s (bands at 30 k-points) on 4 vCPUs (Intel Xeon), summing to 2.4 min.", "The learned potential PET-MAD, relaxation, and quasi-harmonic phonons in supercells (20-atom unit cell): 4.5 min on 4 vCPUs (AMD EPYC).", "The learned potential PET-OMat, relaxation, and quasi-harmonic phonons in supercells (20-atom unit cell): 3.8 min on 4 vCPUs (AMD EPYC)."]}}